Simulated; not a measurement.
{"material": "amorphous SiO₂/largely crystalline HfO₂ with an oxide layer of 50% Sr and 50% V", "family": "dipole layers between amorphous silica and largely crystalline hafnia", "design": {"dopant": "V", "codopant": "Sr", "share": 50}, "added_cations_1e14_per_cm2": {"Sr": 3.63, "V": 3.63}, "method": "Learned potentials made this structure. NEP89 quenched the two films, and PET-MAD relaxed them, and then, with every mass set to 25 u, melted the middle of the stack at 5000 K, held it at 3200 K for 4.5 ps, cooled it to 1400 K in 9 ps and then to 100 K, and relaxed it. r²SCAN at 500 eV (PAW, Γ point, dipole correction) then relaxed it for up to 12 steps, towards 0.12 eV/Å. Atoms tagged 0 stayed where the potentials put them, and those tagged 2 moved as one body. The undoped stacks' and crystalline oxides' values were calculated beforehand in the DFT code, with the same PAW files. A threshold shift is the vacuum step of a blank, which is the same stack with a layer of HfO₂, less this stack's.", "check_against_measurements": "This method missed its check: for six elements, differences between mean shifts were 0.32 V off, where 0.25 was allowed and predicting no change gives 0.44. That supports a large change's direction, and not its size. The other quantities are unchecked. Measured with Sr alone, in other stacks: the most negative of five caps of unknown dose (Kirsch et al., Applied Physics Letters, 2008), whose shifts were 0.25 to 0.6 V in size (Sivasubramani et al., VLSI Symposium 2007). No measured shift was compared for V.", "limits": "There is no silicon channel, gate metal or fixed charge, and the layer was put at the interface by hand. The potentials have no explicit long-range electrostatics. PET-MAD's energies favour large dipoles more than r²SCAN's do, so it probably exaggerates differences between layers. The slab's free faces can set its gap. The melt's height is fixed by an assumed volume for each oxide, which the added thickness mostly repeats.", "note": "This is one small glass. Its step scatters from glass to glass by 0.6 to 1.2 V, depending on the layer, so only the mean of many is a prediction. A state's shares are as the DFT code divides it among the atoms, and another division would give other shares.", "zero_of_the_shifts": "The blank only adds HfO₂ to HfO₂, which should shift nothing, yet its vacuum step lies 0.26 ± 0.05 V from that of the stack with no layer, for an unknown cause. So the zero of these shifts is unsure by about that much, and those from the blank were mostly more negative than the measured ones.", "threshold_shift_of_all_cells_V": {"mean": -0.648, "standard_error": 0.08, "cells": 126, "mean_from_the_stack_with_no_layer": -0.387}, "r2SCAN": {"vacuum_step_hafnia_less_silica_eV": -1.917, "slab_gap_eV": 2.314, "highest_filled_state_shares": {"O": 0.95, "Si": 0.0, "Hf": 0.04, "V": 0.0, "Sr": 0.0}, "lowest_empty_state_shares": {"O": 0.26, "Si": 0.0, "Hf": 0.04, "V": 0.7, "Sr": 0.0}, "threshold_shift_V": 0.056, "largest_force_left_eV_per_angstrom": 0.094, "dopants": {"Sr": {"effective_coordination_number": 5.44, "oxygen_bond_angstrom": 2.492, "share_of_its_oxygens_on_Si": 0.19, "share_of_its_oxygens_on_Hf": 0.67}, "V": {"effective_coordination_number": 3.98, "oxygen_bond_angstrom": 1.723, "share_of_its_oxygens_on_Si": 0.25, "share_of_its_oxygens_on_Hf": 0.5}}, "Si_O_Si_bridges": 44, "oxygens_on_one_Si": 9, "O_O_bonds": 0}, "structure_from_the_learned_potentials": {"cell_angstrom": [10.5, 10.5, 29.0], "elements": "O O O O Si O Si O O O O O Si O O Si Si Si O Si Si O O O Si O Si O O Si O O O Si O O O O O Si Si O O Si O O O O O Si Si O O O O O O Si Si O Si O O O Si Si O O Si O O Si O Hf Hf O O O O O O O O O O O O Hf O O Hf Hf O O O Hf Hf O O Hf O Hf Hf O Hf Hf Hf Hf O O Hf O Hf O O O O O O O O O O Hf O O O O Hf Hf Hf Hf O O O O Hf O Hf O O Hf O O O V V V O Sr O O Sr O V O O O O O Sr O O O O Sr", "tags": "0100111100100001010001101111000100100000111011001000101111110001101011012121122222111221122212221112111211211122221211112111212221121222222121111111111111111111111111", "positions_angstrom": [[7.958, 3.794, 7.425], [6.084, 8.627, 9.901], [5.118, 6.359, 5.125], [9.864, 5.05, 5.874], [2.996, 9.44, 9.412], [0.829, 3.24, 9.713], [3.364, 4.481, 10.448], [6.927, 10.122, 11.896], [9.252, 0.925, 7.576], [0.346, 1.408, 5.443], [4.845, 4.812, 10.923], [6.62, 9.999, 7.439], [1.799, 3.466, 8.387], [5.679, 4.941, 7.213], [5.818, 0.955, 5.266], [1.911, 7.202, 10.726], [1.825, 1.175, 6.121], [6.107, 8.71, 11.549], [1.164, 7.209, 6.332], [4.845, 2.131, 5.816], [5.746, 4.946, 5.581], [6.435, 3.646, 9.475], [6.282, 2.208, 11.432], [1.703, 10.051, 6.126], [1.079, 3.155, 11.341], [3.134, 7.191, 14.737], [8.064, 6.314, 11.495], [7.595, 4.797, 11.383], [5.318, 7.782, 7.454], [0.31, 5.913, 6.906], [3.46, 8.271, 5.78], [2.625, 3.598, 11.589], [8.858, 8.914, 8.605], [5.643, 9.071, 8.388], [3.178, 8.147, 10.379], [2.117, 8.838, 8.205], [7.311, 4.863, 5.116], [4.976, 3.59, 5.064], [1.847, 2.175, 7.409], [2.095, 8.552, 6.606], [9.612, 7.569, 9.163], [0.158, 9.725, 12.249], [7.759, 0.706, 9.717], [9.296, 1.217, 5.946], [9.248, 6.632, 12.605], [3.284, 3.734, 8.997], [4.357, 10.012, 8.706], [9.771, 6.56, 7.931], [8.539, 6.85, 10.091], [6.4, 3.652, 7.897], [5.002, 7.804, 5.854], [8.697, 2.614, 5.37], [4.982, 8.706, 12.676], [8.28, 0.032, 5.397], [10.277, 0.195, 9.828], [8.668, 1.571, 12.159], [0.51, 7.679, 10.035], [8.984, 0.043, 8.891], [7.432, 1.073, 11.266], [1.748, 7.191, 12.357], [6.719, 10.214, 5.801], [3.318, 1.574, 5.543], [5.481, 2.404, 7.326], [10.442, 0.919, 14.312], [10.255, 9.898, 13.845], [8.514, 4.124, 5.928], [2.218, 10.464, 10.378], [6.064, 8.851, 5.177], [6.228, 3.868, 11.127], [6.882, 7.305, 12.019], [1.253, 4.799, 7.638], [0.757, 0.206, 11.079], [6.195, 2.412, 22.112], [6.101, 0.534, 18.338], [7.66, 2.41, 23.505], [7.173, 6.121, 18.272], [7.479, 0.601, 19.865], [0.942, 5.913, 22.115], [0.943, 9.417, 22.112], [0.945, 2.416, 22.122], [8.918, 9.426, 21.914], [3.706, 7.666, 23.871], [4.814, 0.579, 20.272], [4.674, 1.929, 18.131], [9.693, 10.456, 17.185], [6.512, 4.158, 23.934], [3.669, 9.427, 21.915], [8.53, 9.255, 19.924], [4.949, 2.023, 14.516], [3.705, 4.164, 23.882], [5.082, 7.661, 22.405], [7.665, 5.909, 23.504], [6.416, 8.02, 16.069], [1.268, 7.665, 23.924], [8.921, 2.413, 21.922], [5.076, 0.663, 22.404], [9.536, 2.617, 13.646], [9.948, 7.86, 17.657], [7.329, 2.333, 17.937], [10.326, 0.666, 22.407], [2.239, 7.808, 20.189], [5.834, 7.632, 17.951], [3.438, 9.414, 19.803], [6.518, 7.66, 23.93], [3.37, 6.172, 19.721], [8.68, 1.651, 16.554], [7.665, 9.414, 23.501], [0.695, 0.756, 18.627], [10.186, 7.891, 20.184], [1.596, 9.293, 18.312], [2.415, 5.913, 23.501], [6.192, 9.412, 22.115], [2.413, 2.414, 23.509], [8.952, 4.164, 23.878], [3.915, 4.195, 19.913], [1.261, 0.663, 23.933], [1.875, 2.416, 18.413], [7.406, 9.013, 18.273], [4.316, 6.308, 17.97], [9.91, 2.992, 15.701], [8.952, 0.662, 23.879], [7.574, 7.652, 20.486], [9.578, 4.342, 19.983], [7.986, 5.7, 20.043], [6.509, 0.663, 23.93], [4.726, 9.438, 18.179], [3.703, 0.666, 23.878], [1.264, 4.167, 23.936], [10.33, 7.666, 22.402], [3.462, 2.196, 19.68], [8.4, 8.845, 16.4], [10.329, 4.162, 22.41], [5.916, 4.115, 12.957], [8.919, 5.915, 21.918], [8.957, 7.667, 23.871], [3.672, 5.91, 21.918], [2.414, 9.417, 23.499], [3.67, 2.418, 21.923], [5.077, 4.159, 22.409], [0.695, 5.957, 14.694], [6.193, 5.908, 22.119], [8.414, 2.518, 19.792], [4.791, 7.629, 20.195], [6.988, 3.983, 20.123], [7.123, 0.179, 16.471], [0.775, 7.773, 18.765], [9.444, 5.99, 14.216], [1.67, 7.32, 14.079], [8.606, 4.585, 14.154], [0.468, 4.204, 17.524], [10.042, 0.514, 20.231], [2.364, 5.752, 10.254], [5.64, 4.154, 17.887], [9.767, 2.261, 18.286], [6.102, 3.194, 14.398], [2.249, 0.545, 20.025], [7.634, 2.19, 14.651], [0.946, 1.612, 11.815], [0.075, 3.861, 12.39], [0.842, 8.8, 14.522], [5.492, 6.512, 14.081], [5.836, 4.418, 15.534], [8.803, 9.466, 14.468], [1.526, 6.213, 18.495], [8.735, 6.946, 15.376], [6.023, 10.37, 14.282]]}, "structure_after_r2SCAN": {"cell_angstrom": [10.5, 10.5, 29.0], "elements": "O O O O Si O Si O O O O O Si O O Si Si Si O Si Si O O O Si O Si O O Si O O O Si O O O O O Si Si O O Si O O O O O Si Si O O O O O O Si Si O Si O O O Si Si O O Si O O Si O Hf Hf O O O O O O O O O O O O Hf O O Hf Hf O O O Hf Hf O O Hf O Hf Hf O Hf Hf Hf Hf O O Hf O Hf O O O O O O O O O O Hf O O O O Hf Hf Hf Hf O O O O Hf O Hf O O Hf O O O V V V O Sr O O Sr O V O O O O O Sr O O O O Sr", "tags": "0100111100100001010001101111000100100000111011001000101111110001101011012121122222111221122212221112111211211122221211112111212221121222222121111111111111111111111111", "positions_angstrom": [[7.958, 3.794, 7.425], [6.085, 8.592, 9.882], [5.118, 6.359, 5.125], [9.864, 5.05, 5.874], [2.986, 9.464, 9.405], [0.856, 3.204, 9.72], [3.395, 4.504, 10.388], [6.888, 10.1, 11.873], [9.252, 0.925, 7.576], [0.346, 1.408, 5.443], [4.87, 4.863, 10.84], [6.62, 9.999, 7.439], [1.799, 3.466, 8.387], [5.679, 4.941, 7.213], [5.818, 0.955, 5.266], [1.901, 7.194, 10.706], [1.825, 1.175, 6.121], [6.114, 8.665, 11.519], [1.164, 7.209, 6.332], [4.845, 2.131, 5.816], [5.746, 4.946, 5.581], [6.419, 3.573, 9.466], [6.266, 2.168, 11.425], [1.703, 10.051, 6.126], [1.142, 3.156, 11.332], [3.173, 7.026, 14.693], [8.066, 6.278, 11.44], [7.588, 4.774, 11.299], [5.318, 7.782, 7.454], [0.31, 5.913, 6.906], [3.46, 8.271, 5.78], [2.693, 3.582, 11.54], [8.858, 8.914, 8.605], [5.643, 9.071, 8.388], [3.133, 8.196, 10.404], [2.117, 8.838, 8.205], [7.311, 4.863, 5.116], [4.976, 3.59, 5.064], [1.847, 2.175, 7.409], [2.095, 8.552, 6.606], [9.606, 7.568, 9.153], [0.257, 9.658, 12.192], [7.686, 0.648, 9.647], [9.296, 1.217, 5.946], [9.293, 6.487, 12.52], [3.294, 3.734, 8.959], [4.357, 10.012, 8.706], [9.771, 6.56, 7.931], [8.511, 6.859, 10.05], [6.4, 3.652, 7.897], [5.002, 7.804, 5.854], [8.697, 2.614, 5.37], [4.951, 8.636, 12.603], [8.28, 0.032, 5.397], [10.242, 0.219, 9.842], [8.709, 1.509, 11.95], [0.498, 7.67, 10.027], [8.968, 0.036, 8.876], [7.388, 1.025, 11.193], [1.75, 7.094, 12.332], [6.719, 10.214, 5.801], [3.318, 1.574, 5.543], [5.481, 2.404, 7.326], [10.226, 0.657, 14.323], [10.258, 9.646, 13.758], [8.514, 4.124, 5.928], [2.213, 10.541, 10.33], [6.064, 8.851, 5.177], [6.212, 3.848, 11.098], [6.92, 7.288, 11.999], [1.253, 4.799, 7.638], [0.761, 0.216, 11.058], [6.262, 1.98, 21.773], [6.215, 0.114, 18.067], [7.727, 1.977, 23.166], [7.269, 5.711, 17.95], [7.587, 0.188, 19.594], [1.009, 5.48, 21.776], [1.01, 8.984, 21.773], [1.012, 1.983, 21.783], [8.985, 8.993, 21.576], [3.773, 7.234, 23.532], [4.895, 0.15, 19.941], [4.772, 1.507, 17.811], [9.746, 10.038, 16.918], [6.579, 3.725, 23.595], [3.736, 8.994, 21.577], [8.653, 8.818, 19.571], [4.985, 2.08, 14.539], [3.772, 3.732, 23.543], [5.149, 7.228, 22.067], [7.732, 5.477, 23.165], [6.449, 7.647, 15.853], [1.334, 7.233, 23.585], [8.988, 1.981, 21.584], [5.143, 0.23, 22.065], [9.607, 2.456, 13.449], [9.943, 7.498, 17.463], [7.431, 1.895, 17.65], [10.393, 0.233, 22.068], [2.301, 7.382, 19.864], [5.898, 7.207, 17.746], [3.502, 8.997, 19.471], [6.585, 7.228, 23.591], [3.431, 5.738, 19.387], [8.81, 1.266, 16.216], [7.732, 8.982, 23.162], [0.784, 0.325, 18.286], [10.28, 7.427, 19.9], [1.678, 8.863, 17.974], [2.482, 5.48, 23.162], [6.259, 8.979, 21.777], [2.48, 1.981, 23.17], [9.019, 3.732, 23.539], [3.993, 3.764, 19.586], [1.328, 0.23, 23.594], [1.982, 1.972, 18.058], [7.415, 8.677, 17.998], [4.4, 5.86, 17.663], [9.915, 2.826, 15.466], [9.019, 0.229, 23.54], [7.67, 7.224, 20.114], [9.75, 3.902, 19.673], [8.164, 5.283, 19.675], [6.576, 0.23, 23.591], [4.782, 9.036, 17.867], [3.77, 0.233, 23.539], [1.331, 3.734, 23.597], [10.397, 7.233, 22.063], [3.545, 1.765, 19.333], [8.383, 8.458, 16.117], [10.396, 3.73, 22.071], [5.864, 4.075, 12.842], [8.986, 5.483, 21.579], [9.024, 7.234, 23.532], [3.739, 5.478, 21.579], [2.48, 8.985, 23.16], [3.736, 1.985, 21.585], [5.144, 3.726, 22.07], [0.763, 5.753, 14.587], [6.26, 5.476, 21.78], [8.534, 2.076, 19.457], [4.857, 7.202, 19.851], [7.15, 3.582, 19.791], [7.208, -0.186, 16.148], [0.861, 7.36, 18.462], [9.508, 5.644, 14.026], [1.696, 7.152, 14.057], [8.553, 4.302, 13.852], [0.618, 3.797, 17.247], [10.14, 0.094, 19.894], [2.381, 5.761, 10.198], [5.76, 3.727, 17.626], [9.886, 1.847, 17.944], [6.236, 3.12, 14.248], [2.327, 0.12, 19.688], [7.65, 1.956, 14.432], [0.916, 1.617, 11.875], [0.157, 3.888, 12.373], [0.915, 8.668, 14.481], [5.476, 6.387, 13.926], [6.145, 4.346, 15.38], [8.834, 9.029, 14.204], [1.611, 5.813, 18.146], [8.775, 6.543, 15.197], [5.801, 10.337, 14.181]]}, "run_times": ["melt and quench of 2 cells with the learned potential PET-MAD, 64 runs (166 atoms): 2,007 to 5,670 s each on 4 vCPUs (AMD EPYC, Intel Xeon).", "r²SCAN relaxation, 128 runs (166 atoms): 115 to 1,144 s each on 16 vCPUs (AMD EPYC, Intel Xeon).", "HSE06 single point, 4 runs (166 atoms): 723 to 1,045 s each on 16 vCPUs (AMD EPYC, Intel Xeon)."]}